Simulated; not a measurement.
{"formula": "Ag5SbS4", "space_group": "Cmc2_1", "property": "a U for most anions' p and metals' d shells, and the gap", "method": {"name": "ACBN0, starting from the crystal as relaxed in r²SCAN", "program": "Octopus 16.4; Quantum ESPRESSO 7.5", "run_in": "PBEsol+U by ACBN0", "as_run": ["Octopus calculated a U, less its J, for each shell below, from its own orbitals and occupations by ACBN0, self-consistently in PBEsol, without spin or spin–orbit coupling and with no atom moved."], "by_quantity": ["band gap: PBEsol with ACBN0's U's"], "in_general": "ACBN0 gives most anions' p shells and most metals' filled or filling d shells a U, from their Hartree–Fock energy, self-consistently in PBEsol without spin–orbit coupling. Its orbitals aren't orthogonalised, which can change gaps by 1 eV. A magnet starts from its ground state's order, and its orbitals' states aren't searched. On 67 crystals, four magnetic, our tests missed measured gaps by 0.5 eV on average, and by up to 2.4. Octopus calculates the U's and the bands, and Quantum ESPRESSO checks the gap with the same U's. Our own scripts read the gaps from them."}, "notes": ["Octopus calculated a U, less its J, for each shell below, from its own orbitals and occupations by ACBN0, self-consistently in PBEsol, without spin or spin–orbit coupling and with no atom moved.", "The band edges were sought on the k-mesh, and at the ground state's own edges and nearest valleys."], "structure": {"cell": {"a": 7.79, "b": 12.387, "c": 8.811}, "sites": [["Ag", "4a", 0, 0.1426, 0], ["Ag", "8b", 0.1927, 0.0592, 0.3485], ["Ag", "8b", 0.1845, 0.3776, 0.161], ["Sb", "4a", 0, 0.3267, 0.5645], ["S", "4a", 0, 0.0254, 0.6522], ["S", "4a", 0, 0.4843, 0.9713], ["S", "8b", 0.2318, 0.2659, 0.3974]], "relaxed_in": "r²SCAN", "starting_structure": "a measured one from the Crystallography Open Database"}, "values": {"band_gap_by_ACBN0_in_eV": 1.33, "mean_U_of_the_most_electronegative_anion's_p_shell_by_ACBN0_in_eV": 2.0}, "notes_on_the_results": {"notes": ["Hubbard U: Ag1 4d 8.96, Ag2 4d 10.11, Ag3 4d 10.15, Sb 4d 18.27, S1 3p 1.92, S2 3p 2.02 and S3 3p 1.96 eV. No other shell gets one. A state counts towards a U by its share on that shell, so the U is smaller, often by half, where the shell's band mixes with another.", "Band gap: those U's give 1.33 eV (Quantum ESPRESSO, which checks it, gives 1.34 eV). It is direct. In plain PBEsol, on the same structure, the gap is 0.54 eV."]}, "run_times": {"this_calculation": ["Octopus, PBEsol ACBN0 self-consistent DFT+U ground state with a second run without U (20 atoms, 2×2×2 k-mesh, 44×44×52 real-space grid): 93 min on 16 vCPUs (Intel Xeon)."]}}